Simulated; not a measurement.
{"formula": "TlMnFeCl6", "space_group": "P312", "property": "band gap", "method": {"name": "HSE06, without phonons or spin–orbit coupling, but for the values that name the coupling", "program": "dft", "known_error": "In our tests on 44 magnetic insulators of 3d metals, HSE06 missed the measured gap, mostly an edge of absorption, by 0.7 eV on average, and was usually too wide."}, "notes": ["Whether the gap is direct is judged in the zone of the magnetic cell, which is twice as large as the crystal's primitive cell and folds its bands.", "That is with the moments along c, and is only an estimate, since a magnet's band edges may be other states in the two methods.", "The remaining notes are on the crystal's structure and ground state.", "r²SCAN+U+rVV10 can choose the wrong magnetic order, or give one to a crystal that really has none."], "structure": {"cell": {"a": 6.426, "c": 6.827}, "sites": [["Tl", "1a", 0, 0, 0], ["Mn", "1d", "1/3", "2/3", 0.5], ["Fe", "1f", "2/3", "1/3", 0.5], ["Cl", "6l", 0.3804, 0.0149, 0.2954]], "relaxed_in": "r²SCAN+U+rVV10 (U = 1.7 eV on Mn and 2.5 eV on Fe)", "starting_structure": "a calculated one from the Alexandria database"}, "values": {"band_gap_eV": 2.01, "gap_type": "indirect", "least_direct_gap_eV": 2.05, "band_gap_with_spin_orbit_eV": 1.95, "sizes_of_the_largest_moments_within_atomic_spheres_μB": {"Mn": 4.48, "Fe": 4.11}}, "ground_state": {"method": "r²SCAN+U+rVV10", "program": "dft", "energy_above_hull_meV_per_atom": 24, "band_gap_eV": 1.4, "band_gap_with_spin_orbit_eV": 1.34, "magnetic_order": "antiferromagnetic"}, "notes_on_the_results": {"notes": ["The gap with spin–orbit coupling is HSE06's, less the 0.06 eV that the coupling takes from the gap in r²SCAN+U+rVV10 on this structure.", "The remaining notes are on the crystal's structure and ground state.", "The crystal's relaxation began in space group C2 with 9 atoms in the primitive cell, and ended within 0.03 Å of the higher symmetry of space group P312."]}, "run_times": {"this_property": ["HSE06 single point with band energies (18 atoms, 24 k-points, bands at 3 k-points, spin-polarised): 1.8 min on 32 vCPUs (Intel Xeon)."]}}